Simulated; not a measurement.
{"formula": "Mg2CrRh5B2", "space_group": "P4/mbm", "property": "surface energy and work function", "of": {"face": "(1 1 0)", "terminations": ["2 Cr, with MgRh2 at 0.97 Å beneath it as cut", "MgRh2, with B at 0.70 Å beneath it as cut"]}, "method": {"name": "r²SCAN on a slab", "program": "dft", "known_error": "In our r²SCAN tests on four faces of Fe and Ni, work functions were 0.25 to 1.0 eV too low, and Fe's mean surface energy matched measurement; other magnets' are untested."}, "notes": ["The slab was started in the crystal's magnetic order, and no other was tried at the face.", "The surface stress is rough: in our test on one face of a metal, it went from 0.8 to 1.9 N/m with the mesh and the thickness.", "The moments are sizes, for each element's outermost atoms, however deep those lie. Each is within a sphere whose radius is about 0.4 of its atom's shortest bond, so a change in that bond at the face changes the value by that alone.", "The cut breaks 20.8 Cr–Rh (2.59 Å), 20.8 Mg–Rh (2.80 Å), 10.4 Rh–Rh (3.04 Å) and 5.2 Mg–B (2.64 Å) bonds per nm², for the two new faces together.", "The slab's two sides differ, so its energy and stress are their means, and any pair of numbers is in the order of the terminations.", "The slab is bare and stoichiometric. A learned potential (PET-OMat) chose its cut and starting positions, from which r²SCAN relaxed it, with its middle held. A reconstruction may have been missed, and no other thickness was tried.", "The remaining notes are on the crystal's structure and ground state.", "r²SCAN can give a metal moments that are too large, or that the real one lacks, and can choose the wrong order."], "structure": {"cell": {"a": 9.399, "c": 2.897}, "sites": [["Mg", "4g", 0.1769, 0.6769, 0], ["Cr", "2a", 0, 0, 0], ["Rh", "2c", 0, 0.5, 0.5], ["Rh", "8j", 0.0711, 0.2176, 0.5], ["B", "4g", 0.3756, 0.8756, 0]], "relaxed_in": "r²SCAN", "starting_structure": "a calculated one from the Materials Cloud three-dimensional crystals database, as copied in the data set Massive Atomic Diversity", "slab": {"atoms": 80, "thickness_A": 13.3, "surface_cell": {"a": 5.79, "b": 13.29, "gamma": 90.0}}}, "values": {"mean_surface_energy_J_per_m2": 2.04, "work_function_eV": [4.0, 4.52], "mean_tensile_surface_stress_averaged_over_directions_N_per_m": 2.4, "outer_atoms_move_out_from_slab_middle_A": [{"Cr": 0.12}, {"Mg": -0.17, "Rh": -0.22}], "moment_within_spheres_of_topmost_atoms_μB": [{"Cr": 3.68}, {"Cr": 2.8}], "their_moment_within_spheres_in_the_crystal_μB": [{"Cr": 2.85}, {"Cr": 2.85}]}, "ground_state": {"method": "r²SCAN", "program": "dft", "energy_above_hull_meV_per_atom": 0, "magnetic_order": "antiferromagnetic"}, "notes_on_the_results": {"notes": ["Another cut of this face gives 2.01 J/m²."]}, "run_times": {"this_property": ["The learned potential PET-OMat, first guess at the structure, which DFT may not use (40 atoms): 8 s on 4 vCPUs (Intel Xeon).", "The learned potential PET-OMat, screening and relaxations of candidate slabs, 3 runs (at most 96 atoms): from 67 s to 88 s (both of those: 1 face) on 16 vCPUs (AMD EPYC), summing to 3.9 min.", "r²SCAN relaxation in a fixed cell, 5 runs (80 atoms, spin-polarised, cell with vacuum): from 2.1 min (16 k-points, 6 steps) to 6.4 min (28 k-points, 5 steps) on 16 vCPUs (AMD EPYC), summing to 22 min.", "r²SCAN single point, 8 runs (spin-polarised): from 97 s (40 atoms, 432 k-points) to 7.9 min (80 atoms, 36 k-points, cell with vacuum) on 16 vCPUs (AMD EPYC), summing to 33 min.", "Together these used 16 vCPU-hours.", "These runs were for 5 cuts of its faces together."]}}